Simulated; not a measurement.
{"material": "monolayer PtSe₂ on AuIn₂(111)", "family": "contacts to monolayer semiconductors", "design": {"channel": "PtSe2", "contact": "AuIn2", "face": null}, "system": "monolayer PtSe₂ on AuIn₂(111)", "channel": "PtSe₂", "contact": "AuIn₂", "contact_structure": "fluorite", "contact_face": "(111)", "method": "One unstrained sheet on a slab of the contact, relaxed in r²SCAN+rVV10 by our DFT code, with 0.1 eV of Gaussian smearing, from a structure that the learned potential PET-MAD had chosen and relaxed. The free sheet's HSE06 band edges, with spin–orbit shifts from r²SCAN in VASP, are placed by the electrostatic potential at the sheet's innermost atoms. The values are the cells' weighted mean.", "check_against_measurements": {"summary": "Against published spectra of 18 monolayers on clean conductors (such as those of Bruix et al.), hole barriers were 0.20 eV off (root mean square, and 0.64 at worst), and the change from one channel to another 0.13 eV off, while three monolayer transistors' electron barriers (Xing et al. and Liu et al.) were 0.16 to 0.63 eV under the calculated ones. The change from one contact to another is much less sure: in those spectra it was 0.23 eV off, no better than predicting no change (0.20), and in devices, mostly of thicker flakes that were calculated as one sheet, it was 0.34 eV off against 0.42, a gain that rests on one laboratory's series, with only 5 of 14 large calculated changes measured at half their size or more. One more measured contact gave no result, as its relaxation didn't settle. A later comparison, with one spectrum each of MoSSe, WSSe, PtTe₂, phosphorene, arsenene and PbI₂ (such as that of Sakano et al.), was worse: their hole barriers were 0.38 eV off (0.73 for phosphorene), and a change of channel 0.41 eV, against 0.73 for predicting none. Beyond those, only the dichalcogenides of Mo and W, PtSe₂, InSe and GaSe were compared. The other properties, the metallic compounds and most of the other contacts weren't.", "properties": {"electron barrier": {"bar": "missed, with an error of 0.23 eV in a change of contact in spectra, against 0.20 for predicting no change, though it met the bar in devices and, over all the spectra, for a change of channel", "least_change_taken_as_resolved": "0.45 eV"}, "hole barrier": {"bar": "missed, with an error of 0.23 eV in a change of contact in spectra, against 0.20 for predicting no change, though it met the bar in devices and, over all the spectra, for a change of channel", "least_change_taken_as_resolved": "0.45 eV"}}, "failed": {"a barrier's change between two contacts, against spectra": "an error in a change of 0.23 eV, against a bar of 0.40 and 0.20 for predicting no change, though it beat that against devices"}}, "limits": "This is an ideal, clean and static contact to an undoped sheet, unlike a metal that is evaporated straight onto one. The free sheet's edges are moved rigidly, which leaves out the contact's screening of the gap and the mixing of their states. Barriers read from transistors can be far lower. Only pure Fe, Co and Ni have spin, and no charge density wave is looked for. The sheet can shift one thin slab's work function by up to about 0.3 eV.", "caution": "Some of these results are doubtful; see the notes after them.", "definitions": "The electron barrier is the sheet's conduction edge less the Fermi level, and the hole barrier the Fermi level less its valence edge. The spacing is between the two facing planes of atoms. The work of separation parts the two without letting either relax.", "free_sheet": {"structure": "1T", "lattice_A": [3.684, 3.684], "ionisation_energy_eV": 5.874, "electron_affinity_eV": 4.133}, "values": {"electron_barrier_eV": 0.788, "hole_barrier_eV": 0.953, "work_function_of_slab_underside_eV": 4.221, "vacuum_level_change_on_adding_sheet_eV": 0.626, "rigid_work_of_separation_J_per_m2": 0.616, "spacing_between_outer_planes_A": 2.552}, "cells": [{"contact_thickness": "9 planes", "contact_strains": [0.0044, 0.0044], "area_A2": 223.37, "weight": 0.5, "values": {"electron_barrier_eV": 0.792, "hole_barrier_eV": 0.949, "work_function_of_slab_underside_eV": 4.204, "vacuum_level_change_on_adding_sheet_eV": 0.643, "rigid_work_of_separation_J_per_m2": 0.616, "spacing_between_outer_planes_A": 2.537}, "largest_force_eV_per_A": 0.024, "structure_from_learned_potential": {"cell_A": [[-1.842, -15.954, 0.0], [12.896, -9.572, 0.0], [0.0, 0.0, 28.804]], "symbols": ["Pt", "Se", "Se", "Pt", "Se", "Se", "Pt", "Se", "Se", "Pt", "Se", "Se", "Pt", "Se", "Se", "Pt", "Se", "Se", "Pt", "Se", "Se", "Pt", "Se", "Se", "Pt", "Se", "Se", "Pt", "Se", "Se", "Pt", "Se", "Se", "Pt", "Se", "Se", "Pt", "Se", "Se", "Pt", "Se", "Se", "Pt", "Se", "Se", "Pt", "Se", "Se", "Pt", "Se", "Se", "Pt", "Se", "Se", "Pt", "Se", "Se", "In", "In", "In", "In", "In", "In", "In", "In", "In", "In", "In", "In", "Au", "Au", "Au", "Au", "Au", "Au", "Au", "Au", "Au", "Au", "Au", "Au", "In", "In", "In", "In", "In", "In", "In", "In", "In", "In", "In", "In", "In", "In", "In", "In", "In", "In", "In", "In", "In", "In", "In", "In", "Au", "Au", "Au", "Au", "Au", "Au", "Au", "Au", "Au", "Au", "Au", "Au", "In", "In", "In", "In", "In", "In", "In", "In", "In", "In", "In", "In", "In", "In", "In", "In", "In", "In", "In", "In", "In", "In", "In", "In", "Au", "Au", "Au", "Au", "Au", "Au", "Au", "Au", "Au", "Au", "Au", "Au", "In", "In", "In", "In", "In", "In", "In", "In", "In", "In", "In", "In"], "positions_A": [[7.416, -33.897, 20.267], [7.403, -31.754, 21.609], [9.321, -32.856, 19.006], [5.586, -30.671, 20.246], [5.606, -28.573, 21.636], [7.485, -29.594, 18.968], [3.744, -27.463, 20.364], [3.765, -25.378, 21.77], [5.591, -26.37, 19.006], [12.941, -37.053, 20.382], [12.922, -34.961, 21.783], [14.786, -35.937, 19.072], [11.11, -33.897, 20.403], [11.07, -31.749, 21.73], [12.97, -32.827, 19.109], [9.288, -30.694, 20.306], [9.273, -28.556, 21.63], [11.165, -29.642, 18.995], [7.448, -27.477, 20.288], [7.46, -25.375, 21.66], [9.294, -26.415, 18.918], [5.577, -24.294, 20.393], [5.59, -22.16, 21.717], [7.377, -23.268, 18.965], [3.704, -21.111, 20.411], [3.728, -18.934, 21.671], [5.499, -20.095, 19.005], [14.786, -33.869, 20.487], [14.78, -31.725, 21.804], [16.588, -32.814, 19.095], [12.942, -30.686, 20.431], [12.928, -28.511, 21.694], [14.739, -29.644, 19.041], [11.114, -27.487, 20.289], [11.1, -25.357, 21.613], [12.918, -26.414, 18.925], [9.26, -24.306, 20.27], [9.249, -22.191, 21.624], [11.095, -23.252, 18.91], [7.394, -21.135, 20.3], [7.403, -18.976, 21.611], [9.248, -20.119, 18.962], [5.55, -17.917, 20.263], [5.582, -15.785, 21.597], [7.411, -16.869, 18.958], [3.718, -14.696, 20.281], [3.74, -12.616, 21.686], [5.567, -13.588, 18.985], [14.754, -27.477, 20.314], [14.774, -25.336, 21.623], [16.556, -26.398, 18.969], [12.929, -24.288, 20.27], [12.917, -22.197, 21.66], [14.756, -23.168, 18.962], [11.098, -21.138, 20.295], [11.058, -19.014, 21.662], [12.97, -20.058, 19.01], [0.002, 0.004, 16.532], [-0.931, -7.97, 16.384], [1.842, -4.23, 16.505], [0.902, -12.239, 16.498], [3.685, -8.521, 16.46], [6.463, -4.777, 16.394], [2.756, -16.483, 16.363], [5.525, -12.774, 16.336], [8.307, -9.048, 16.5], [7.37, -17.02, 16.255], [10.136, -13.285, 16.343], [9.218, -21.285, 16.4], [4.307, -3.189, 15.481], [3.346, -11.185, 15.5], [6.168, -7.46, 15.527], [5.212, -15.428, 15.426], [7.982, -11.696, 15.461], [8.914, -23.947, 15.478], [7.079, -19.69, 15.44], [9.829, -15.942, 15.428], [-0.294, -2.636, 15.478], [-1.232, -10.633, 15.475], [1.539, -6.881, 15.527], [0.598, -14.885, 15.476], [2.149, -1.595, 14.575], [1.228, -9.572, 14.575], [3.992, -5.85, 14.575], [3.07, -13.827, 14.575], [5.834, -10.104, 14.575], [8.597, -6.382, 14.575], [4.913, -18.081, 14.575], [7.676, -14.359, 14.575], [10.439, -10.636, 14.575], [9.518, -18.613, 14.575], [-0.614, -5.318, 14.575], [-1.535, -13.295, 14.575], [10.746, -7.977, 12.628], [9.825, -15.954, 12.628], [-0.307, -2.659, 12.628], [-1.228, -10.636, 12.628], [1.535, -6.913, 12.628], [4.298, -3.191, 12.628], [0.614, -14.89, 12.628], [3.377, -11.168, 12.628], [6.141, -7.445, 12.628], [5.22, -15.422, 12.628], [7.983, -11.7, 12.628], [7.062, -19.677, 12.628], [2.149, -1.595, 11.704], [1.228, -9.572, 11.704], [3.992, -5.85, 11.704], [3.07, -13.827, 11.704], [5.834, -10.104, 11.704], [8.597, -6.382, 11.704], [4.913, -18.081, 11.704], [7.676, -14.359, 11.704], [10.439, -10.636, 11.704], [9.518, -18.613, 11.704], [-0.614, -5.318, 11.704], [-1.535, -13.295, 11.704], [0.0, 0.0, 10.717], [-0.921, -7.977, 10.717], [1.842, -4.254, 10.717], [0.921, -12.232, 10.717], [3.684, -8.509, 10.717], [6.448, -4.786, 10.717], [2.763, -16.486, 10.717], [5.527, -12.763, 10.717], [8.29, -9.041, 10.717], [7.369, -17.018, 10.717], [10.132, -13.295, 10.717], [9.211, -21.272, 10.717], [6.755, -22.336, 8.821], [7.676, -14.359, 8.821], [10.439, -10.636, 8.821], [9.518, -18.613, 8.821], [-0.614, -5.318, 8.821], [2.149, -1.595, 8.821], [-1.535, -13.295, 8.821], [1.228, -9.572, 8.821], [3.992, -5.85, 8.821], [3.07, -13.827, 8.821], [5.834, -10.104, 8.821], [4.913, -18.081, 8.821], [0.0, 0.0, 7.829], [-0.921, -7.977, 7.829], [1.842, -4.254, 7.829], [0.921, -12.232, 7.829], [3.684, -8.509, 7.829], [6.448, -4.786, 7.829], [2.763, -16.486, 7.829], [5.527, -12.763, 7.829], [8.29, -9.041, 7.829], [7.369, -17.018, 7.829], [10.132, -13.295, 7.829], [9.211, -21.272, 7.829], [10.746, -7.977, 7.0], [9.825, -15.954, 7.0], [-0.307, -2.659, 7.0], [-1.228, -10.636, 7.0], [1.535, -6.913, 7.0], [4.298, -3.191, 7.0], [0.614, -14.89, 7.0], [3.377, -11.168, 7.0], [6.141, -7.445, 7.0], [5.22, -15.422, 7.0], [7.983, -11.7, 7.0], [7.062, -19.677, 7.0]]}, "structure_after_dft": {"cell_A": [[-1.842, -15.954, 0.0], [12.896, -9.572, 0.0], [0.0, 0.0, 28.804]], "symbols": ["Pt", "Se", "Se", "Pt", "Se", "Se", "Pt", "Se", "Se", "Pt", "Se", "Se", "Pt", "Se", "Se", "Pt", "Se", "Se", "Pt", "Se", "Se", "Pt", "Se", "Se", "Pt", "Se", "Se", "Pt", "Se", "Se", "Pt", "Se", "Se", "Pt", "Se", "Se", "Pt", "Se", "Se", "Pt", "Se", "Se", "Pt", "Se", "Se", "Pt", "Se", "Se", "Pt", "Se", "Se", "Pt", "Se", "Se", "Pt", "Se", "Se", "In", "In", "In", "In", "In", "In", "In", "In", "In", "In", "In", "In", "Au", "Au", "Au", "Au", "Au", "Au", "Au", "Au", "Au", "Au", "Au", "Au", "In", "In", "In", "In", "In", "In", "In", "In", "In", "In", "In", "In", "In", "In", "In", "In", "In", "In", "In", "In", "In", "In", "In", "In", "Au", "Au", "Au", "Au", "Au", "Au", "Au", "Au", "Au", "Au", "Au", "Au", "In", "In", "In", "In", "In", "In", "In", "In", "In", "In", "In", "In", "In", "In", "In", "In", "In", "In", "In", "In", "In", "In", "In", "In", "Au", "Au", "Au", "Au", "Au", "Au", "Au", "Au", "Au", "Au", "Au", "Au", "In", "In", "In", "In", "In", "In", "In", "In", "In", "In", "In", "In"], "positions_A": [[7.414, -33.89, 20.237], [7.404, -31.733, 21.576], [9.29, -32.833, 18.947], [5.58, -30.676, 20.218], [5.584, -28.579, 21.584], [7.462, -29.602, 18.912], [3.727, -27.483, 20.299], [3.756, -25.378, 21.65], [5.578, -26.415, 18.916], [12.925, -37.063, 20.266], [12.916, -34.962, 21.65], [14.782, -35.971, 18.975], [11.1, -33.881, 20.312], [11.088, -31.716, 21.628], [12.954, -32.818, 18.999], [9.28, -30.673, 20.248], [9.287, -28.526, 21.536], [11.145, -29.635, 18.884], [7.439, -27.479, 20.219], [7.467, -25.369, 21.54], [9.278, -26.43, 18.792], [5.58, -24.308, 20.276], [5.61, -22.191, 21.609], [7.381, -23.266, 18.846], [3.726, -21.116, 20.316], [3.743, -18.959, 21.601], [5.535, -20.079, 18.936], [14.782, -33.874, 20.358], [14.783, -31.726, 21.665], [16.605, -32.819, 18.988], [12.945, -30.674, 20.305], [12.924, -28.504, 21.567], [14.775, -29.629, 18.94], [11.11, -27.48, 20.163], [11.096, -25.353, 21.471], [12.937, -26.422, 18.8], [9.262, -24.31, 20.136], [9.265, -22.216, 21.51], [11.092, -23.243, 18.774], [7.411, -21.141, 20.226], [7.416, -18.991, 21.568], [9.246, -20.093, 18.884], [5.561, -17.922, 20.233], [5.583, -15.793, 21.57], [7.413, -16.868, 18.935], [3.706, -14.711, 20.234], [3.693, -12.621, 21.604], [5.561, -13.621, 18.939], [14.763, -27.479, 20.234], [14.745, -25.339, 21.528], [16.585, -26.406, 18.913], [12.924, -24.295, 20.142], [12.905, -22.209, 21.531], [14.767, -23.192, 18.854], [11.096, -21.135, 20.196], [11.068, -19.006, 21.584], [12.948, -20.043, 18.901], [0.009, 0.012, 16.52], [-0.919, -7.982, 16.322], [1.845, -4.237, 16.436], [0.896, -12.229, 16.444], [3.683, -8.514, 16.431], [6.449, -4.792, 16.325], [2.734, -16.474, 16.314], [5.523, -12.759, 16.28], [8.312, -9.038, 16.444], [7.369, -17.022, 16.211], [10.155, -13.279, 16.291], [9.212, -21.316, 16.355], [4.304, -3.183, 15.464], [3.35, -11.176, 15.478], [6.155, -7.466, 15.494], [5.209, -15.425, 15.442], [7.988, -11.699, 15.454], [8.918, -23.96, 15.442], [7.073, -19.692, 15.446], [9.83, -15.945, 15.444], [-0.287, -2.63, 15.45], [-1.246, -10.641, 15.455], [1.539, -6.894, 15.498], [0.592, -14.878, 15.443], [2.149, -1.595, 14.632], [1.228, -9.572, 14.632], [3.992, -5.85, 14.632], [3.07, -13.827, 14.632], [5.834, -10.104, 14.632], [8.597, -6.382, 14.632], [4.913, -18.081, 14.632], [7.676, -14.359, 14.632], [10.439, -10.636, 14.632], [9.518, -18.613, 14.632], [-0.614, -5.318, 14.632], [-1.535, -13.295, 14.632], [10.746, -7.977, 12.646], [9.825, -15.954, 12.646], [-0.307, -2.659, 12.646], [-1.228, -10.636, 12.646], [1.535, -6.913, 12.646], [4.298, -3.191, 12.646], [0.614, -14.89, 12.646], [3.377, -11.168, 12.646], [6.141, -7.445, 12.646], [5.22, -15.422, 12.646], [7.983, -11.7, 12.646], [7.062, -19.677, 12.646], [2.149, -1.595, 11.778], [1.228, -9.572, 11.778], [3.992, -5.85, 11.778], [3.07, -13.827, 11.778], [5.834, -10.104, 11.778], [8.597, -6.382, 11.778], [4.913, -18.081, 11.778], [7.676, -14.359, 11.778], [10.439, -10.636, 11.778], [9.518, -18.613, 11.778], [-0.614, -5.318, 11.778], [-1.535, -13.295, 11.778], [0.0, 0.0, 10.786], [-0.921, -7.977, 10.786], [1.842, -4.254, 10.786], [0.921, -12.232, 10.786], [3.684, -8.509, 10.786], [6.448, -4.786, 10.786], [2.763, -16.486, 10.786], [5.527, -12.763, 10.786], [8.29, -9.041, 10.786], [7.369, -17.018, 10.786], [10.132, -13.295, 10.786], [9.211, -21.272, 10.786], [6.755, -22.336, 8.9], [7.676, -14.359, 8.9], [10.439, -10.636, 8.9], [9.518, -18.613, 8.9], [-0.614, -5.318, 8.9], [2.149, -1.595, 8.9], [-1.535, -13.295, 8.9], [1.228, -9.572, 8.9], [3.992, -5.85, 8.9], [3.07, -13.827, 8.9], [5.834, -10.104, 8.9], [4.913, -18.081, 8.9], [0.0, 0.0, 7.982], [-0.921, -7.977, 7.982], [1.842, -4.254, 7.982], [0.921, -12.232, 7.982], [3.684, -8.509, 7.982], [6.448, -4.786, 7.982], [2.763, -16.486, 7.982], [5.527, -12.763, 7.982], [8.29, -9.041, 7.982], [7.369, -17.018, 7.982], [10.132, -13.295, 7.982], [9.211, -21.272, 7.982], [10.746, -7.977, 7.054], [9.825, -15.954, 7.054], [-0.307, -2.659, 7.054], [-1.228, -10.636, 7.054], [1.535, -6.913, 7.054], [4.298, -3.191, 7.054], [0.614, -14.89, 7.054], [3.377, -11.168, 7.054], [6.141, -7.445, 7.054], [5.22, -15.422, 7.054], [7.983, -11.7, 7.054], [7.062, -19.677, 7.054]]}}, {"contact_thickness": "12 planes", "contact_strains": [0.0044, 0.0044], "area_A2": 223.37, "weight": 0.5, "values": {"electron_barrier_eV": 0.785, "hole_barrier_eV": 0.956, "work_function_of_slab_underside_eV": 4.237, "vacuum_level_change_on_adding_sheet_eV": 0.61, "rigid_work_of_separation_J_per_m2": 0.615, "spacing_between_outer_planes_A": 2.567}, "largest_force_eV_per_A": 0.023, "structure_from_learned_potential": {"cell_A": [[-1.842, -15.954, 0.0], [12.896, -9.572, 0.0], [0.0, 0.0, 32.594]], "symbols": ["Pt", "Se", "Se", "Pt", "Se", "Se", "Pt", "Se", "Se", "Pt", "Se", "Se", "Pt", "Se", "Se", "Pt", "Se", "Se", "Pt", "Se", "Se", "Pt", "Se", "Se", "Pt", "Se", "Se", "Pt", "Se", "Se", "Pt", "Se", "Se", "Pt", "Se", "Se", "Pt", "Se", "Se", "Pt", "Se", "Se", "Pt", "Se", "Se", "Pt", "Se", "Se", "Pt", "Se", "Se", "Pt", "Se", "Se", "Pt", "Se", "Se", "In", "In", "In", "In", "In", "In", "In", "In", "In", "In", "In", "In", "Au", "Au", "Au", "Au", "Au", "Au", "Au", "Au", "Au", "Au", "Au", "Au", "In", "In", "In", "In", "In", "In", "In", "In", "In", "In", "In", "In", "In", "In", "In", "In", "In", "In", "In", "In", "In", "In", "In", "In", "Au", "Au", "Au", "Au", "Au", "Au", "Au", "Au", "Au", "Au", "Au", "Au", "In", "In", "In", "In", "In", "In", "In", "In", "In", "In", "In", "In", "In", "In", "In", "In", "In", "In", "In", "In", "In", "In", "In", "In", "Au", "Au", "Au", "Au", "Au", "Au", "Au", "Au", "Au", "Au", "Au", "Au", "In", "In", "In", "In", "In", "In", "In", "In", "In", "In", "In", "In", "In", "In", "In", "In", "In", "In", "In", "In", "In", "In", "In", "In", "Au", "Au", "Au", "Au", "Au", "Au", "Au", "Au", "Au", "Au", "Au", "Au", "In", "In", "In", "In", "In", "In", "In", "In", "In", "In", "In", "In"], "positions_A": [[7.414, -33.901, 24.05], [7.4, -31.757, 25.392], [9.321, -32.858, 22.792], [5.584, -30.674, 24.03], [5.604, -28.576, 25.421], [7.484, -29.596, 22.753], [3.741, -27.465, 24.152], [3.762, -25.381, 25.56], [5.587, -26.374, 22.792], [12.936, -37.055, 24.17], [12.918, -34.964, 25.572], [14.782, -35.938, 22.861], [11.108, -33.9, 24.191], [11.068, -31.751, 25.518], [12.969, -32.83, 22.898], [9.287, -30.696, 24.092], [9.272, -28.556, 25.416], [11.165, -29.644, 22.78], [7.447, -27.479, 24.074], [7.458, -25.379, 25.447], [9.293, -26.418, 22.703], [5.574, -24.299, 24.181], [5.587, -22.164, 25.504], [7.372, -23.275, 22.751], [3.701, -21.115, 24.199], [3.724, -18.937, 25.456], [5.495, -20.101, 22.79], [14.783, -33.872, 24.279], [14.777, -31.727, 25.594], [16.584, -32.819, 22.884], [12.94, -30.688, 24.218], [12.926, -28.512, 25.48], [14.736, -29.647, 22.828], [11.112, -27.488, 24.074], [11.097, -25.359, 25.399], [12.915, -26.415, 22.71], [9.258, -24.311, 24.056], [9.246, -22.196, 25.41], [11.09, -23.255, 22.694], [7.391, -21.141, 24.085], [7.4, -18.98, 25.394], [9.244, -20.124, 22.747], [5.546, -17.921, 24.045], [5.578, -15.788, 25.38], [7.408, -16.872, 22.741], [3.713, -14.698, 24.065], [3.735, -12.618, 25.473], [5.563, -13.589, 22.77], [14.751, -27.479, 24.099], [14.769, -25.338, 25.408], [16.552, -26.4, 22.754], [12.924, -24.29, 24.056], [12.912, -22.2, 25.447], [14.751, -23.169, 22.748], [11.094, -21.142, 24.081], [11.054, -19.017, 25.447], [12.966, -20.06, 22.796], [0.002, 0.003, 20.322], [-0.93, -7.97, 20.174], [1.843, -4.234, 20.297], [0.905, -12.238, 20.287], [3.685, -8.52, 20.259], [6.463, -4.778, 20.183], [2.758, -16.484, 20.15], [5.526, -12.774, 20.125], [8.305, -9.048, 20.29], [7.37, -17.02, 20.04], [10.135, -13.286, 20.132], [9.218, -21.284, 20.186], [4.306, -3.19, 19.27], [3.347, -11.182, 19.291], [6.166, -7.46, 19.317], [5.212, -15.427, 19.213], [7.984, -11.695, 19.249], [8.913, -23.948, 19.269], [7.077, -19.69, 19.228], [9.83, -15.943, 19.215], [-0.293, -2.638, 19.268], [-1.231, -10.634, 19.266], [1.54, -6.883, 19.317], [0.598, -14.884, 19.267], [2.149, -1.595, 18.378], [1.228, -9.572, 18.378], [3.992, -5.85, 18.378], [3.07, -13.827, 18.378], [5.834, -10.104, 18.378], [8.597, -6.382, 18.378], [4.913, -18.081, 18.378], [7.676, -14.359, 18.378], [10.439, -10.636, 18.378], [9.518, -18.613, 18.378], [-0.614, -5.318, 18.378], [-1.535, -13.295, 18.378], [10.746, -7.977, 16.414], [9.825, -15.954, 16.414], [-0.307, -2.659, 16.414], [-1.228, -10.636, 16.414], [1.535, -6.913, 16.414], [4.298, -3.191, 16.414], [0.614, -14.89, 16.414], [3.377, -11.168, 16.414], [6.141, -7.445, 16.414], [5.22, -15.422, 16.414], [7.983, -11.7, 16.414], [7.062, -19.677, 16.414], [2.149, -1.595, 15.519], [1.228, -9.572, 15.519], [3.992, -5.85, 15.519], [3.07, -13.827, 15.519], [5.834, -10.104, 15.519], [8.597, -6.382, 15.519], [4.913, -18.081, 15.519], [7.676, -14.359, 15.519], [10.439, -10.636, 15.519], [9.518, -18.613, 15.519], [-0.614, -5.318, 15.519], [-1.535, -13.295, 15.519], [0.0, 0.0, 14.521], [-0.921, -7.977, 14.521], [1.842, -4.254, 14.521], [0.921, -12.232, 14.521], [3.684, -8.509, 14.521], [6.448, -4.786, 14.521], [2.763, -16.486, 14.521], [5.527, -12.763, 14.521], [8.29, -9.041, 14.521], [7.369, -17.018, 14.521], [10.132, -13.295, 14.521], [9.211, -21.272, 14.521], [6.755, -22.336, 12.661], [7.676, -14.359, 12.661], [10.439, -10.636, 12.661], [9.518, -18.613, 12.661], [-0.614, -5.318, 12.661], [2.149, -1.595, 12.661], [-1.535, -13.295, 12.661], [1.228, -9.572, 12.661], [3.992, -5.85, 12.661], [3.07, -13.827, 12.661], [5.834, -10.104, 12.661], [4.913, -18.081, 12.661], [0.0, 0.0, 11.68], [-0.921, -7.977, 11.68], [1.842, -4.254, 11.68], [0.921, -12.232, 11.68], [3.684, -8.509, 11.68], [6.448, -4.786, 11.68], [2.763, -16.486, 11.68], [5.527, -12.763, 11.68], [8.29, -9.041, 11.68], [7.369, -17.018, 11.68], [10.132, -13.295, 11.68], [9.211, -21.272, 11.68], [10.746, -7.977, 10.726], [9.825, -15.954, 10.726], [-0.307, -2.659, 10.726], [-1.228, -10.636, 10.726], [1.535, -6.913, 10.726], [4.298, -3.191, 10.726], [0.614, -14.89, 10.726], [3.377, -11.168, 10.726], [6.141, -7.445, 10.726], [5.22, -15.422, 10.726], [7.983, -11.7, 10.726], [7.062, -19.677, 10.726], [6.448, -4.786, 8.817], [5.527, -12.763, 8.817], [8.29, -9.041, 8.817], [7.369, -17.018, 8.817], [10.132, -13.295, 8.817], [0.0, 0.0, 8.817], [9.211, -21.272, 8.817], [-0.921, -7.977, 8.817], [1.842, -4.254, 8.817], [0.921, -12.232, 8.817], [3.684, -8.509, 8.817], [2.763, -16.486, 8.817], [10.746, -7.977, 7.83], [9.825, -15.954, 7.83], [-0.307, -2.659, 7.83], [-1.228, -10.636, 7.83], [1.535, -6.913, 7.83], [4.298, -3.191, 7.83], [0.614, -14.89, 7.83], [3.377, -11.168, 7.83], [6.141, -7.445, 7.83], [5.22, -15.422, 7.83], [7.983, -11.7, 7.83], [7.062, -19.677, 7.83], [6.755, -22.336, 7.0], [7.676, -14.359, 7.0], [10.439, -10.636, 7.0], [9.518, -18.613, 7.0], [-0.614, -5.318, 7.0], [2.149, -1.595, 7.0], [-1.535, -13.295, 7.0], [1.228, -9.572, 7.0], [3.992, -5.85, 7.0], [3.07, -13.827, 7.0], [5.834, -10.104, 7.0], [4.913, -18.081, 7.0]]}, "structure_after_dft": {"cell_A": [[-1.842, -15.954, 0.0], [12.896, -9.572, 0.0], [0.0, 0.0, 32.594]], "symbols": ["Pt", "Se", "Se", "Pt", "Se", "Se", "Pt", "Se", "Se", "Pt", "Se", "Se", "Pt", "Se", "Se", "Pt", "Se", "Se", "Pt", "Se", "Se", "Pt", "Se", "Se", "Pt", "Se", "Se", "Pt", "Se", "Se", "Pt", "Se", "Se", "Pt", "Se", "Se", "Pt", "Se", "Se", "Pt", "Se", "Se", "Pt", "Se", "Se", "Pt", "Se", "Se", "Pt", "Se", "Se", "Pt", "Se", "Se", "Pt", "Se", "Se", "In", "In", "In", "In", "In", "In", "In", "In", "In", "In", "In", "In", "Au", "Au", "Au", "Au", "Au", "Au", "Au", "Au", "Au", "Au", "Au", "Au", "In", "In", "In", "In", "In", "In", "In", "In", "In", "In", "In", "In", "In", "In", "In", "In", "In", "In", "In", "In", "In", "In", "In", "In", "Au", "Au", "Au", "Au", "Au", "Au", "Au", "Au", "Au", "Au", "Au", "Au", "In", "In", "In", "In", "In", "In", "In", "In", "In", "In", "In", "In", "In", "In", "In", "In", "In", "In", "In", "In", "In", "In", "In", "In", "Au", "Au", "Au", "Au", "Au", "Au", "Au", "Au", "Au", "Au", "Au", "Au", "In", "In", "In", "In", "In", "In", "In", "In", "In", "In", "In", "In", "In", "In", "In", "In", "In", "In", "In", "In", "In", "In", "In", "In", "Au", "Au", "Au", "Au", "Au", "Au", "Au", "Au", "Au", "Au", "Au", "Au", "In", "In", "In", "In", "In", "In", "In", "In", "In", "In", "In", "In"], "positions_A": [[7.412, -33.894, 24.052], [7.404, -31.745, 25.392], [9.29, -32.84, 22.762], [5.575, -30.68, 24.041], [5.587, -28.574, 25.399], [7.454, -29.608, 22.728], [3.726, -27.484, 24.114], [3.757, -25.382, 25.474], [5.573, -26.409, 22.733], [12.926, -37.068, 24.088], [12.913, -34.97, 25.476], [14.78, -35.966, 22.8], [11.099, -33.889, 24.129], [11.078, -31.73, 25.446], [12.957, -32.827, 22.826], [9.273, -30.679, 24.064], [9.279, -28.529, 25.352], [11.141, -29.645, 22.703], [7.433, -27.481, 24.03], [7.463, -25.368, 25.356], [9.273, -26.432, 22.609], [5.575, -24.307, 24.096], [5.602, -22.185, 25.43], [7.374, -23.266, 22.666], [3.717, -21.119, 24.136], [3.728, -18.959, 25.416], [5.526, -20.083, 22.754], [14.779, -33.878, 24.189], [14.776, -31.727, 25.493], [16.594, -32.822, 22.815], [12.937, -30.682, 24.127], [12.914, -28.511, 25.384], [14.762, -29.639, 22.76], [11.104, -27.486, 23.978], [11.092, -25.359, 25.286], [12.93, -26.427, 22.617], [9.257, -24.313, 23.952], [9.264, -22.218, 25.328], [11.089, -23.248, 22.593], [7.408, -21.142, 24.044], [7.412, -18.995, 25.386], [9.244, -20.096, 22.701], [5.557, -17.926, 24.053], [5.573, -15.796, 25.388], [7.408, -16.87, 22.756], [3.704, -14.718, 24.05], [3.702, -12.625, 25.421], [5.56, -13.625, 22.757], [14.756, -27.486, 24.047], [14.738, -25.348, 25.344], [16.582, -26.413, 22.729], [12.921, -24.3, 23.958], [12.906, -22.215, 25.349], [14.767, -23.195, 22.674], [11.095, -21.14, 24.011], [11.068, -19.017, 25.398], [12.952, -20.051, 22.722], [0.004, 0.008, 20.288], [-0.923, -7.98, 20.119], [1.839, -4.239, 20.216], [0.904, -12.235, 20.223], [3.684, -8.516, 20.202], [6.453, -4.786, 20.122], [2.741, -16.478, 20.11], [5.525, -12.763, 20.085], [8.308, -9.038, 20.224], [7.369, -17.02, 20.021], [10.147, -13.281, 20.093], [9.215, -21.302, 20.144], [4.305, -3.185, 19.207], [3.353, -11.18, 19.22], [6.157, -7.461, 19.234], [5.211, -15.426, 19.192], [7.984, -11.701, 19.199], [8.916, -23.952, 19.191], [7.075, -19.687, 19.194], [9.827, -15.944, 19.194], [-0.295, -2.634, 19.197], [-1.24, -10.638, 19.201], [1.536, -6.895, 19.236], [0.595, -14.885, 19.192], [2.149, -1.595, 18.36], [1.228, -9.572, 18.36], [3.992, -5.85, 18.36], [3.07, -13.827, 18.36], [5.834, -10.104, 18.36], [8.597, -6.382, 18.36], [4.913, -18.081, 18.36], [7.676, -14.359, 18.36], [10.439, -10.636, 18.36], [9.518, -18.613, 18.36], [-0.614, -5.318, 18.36], [-1.535, -13.295, 18.36], [10.746, -7.977, 16.402], [9.825, -15.954, 16.402], [-0.307, -2.659, 16.402], [-1.228, -10.636, 16.402], [1.535, -6.913, 16.402], [4.298, -3.191, 16.402], [0.614, -14.89, 16.402], [3.377, -11.168, 16.402], [6.141, -7.445, 16.402], [5.22, -15.422, 16.402], [7.983, -11.7, 16.402], [7.062, -19.677, 16.402], [2.149, -1.595, 15.517], [1.228, -9.572, 15.517], [3.992, -5.85, 15.517], [3.07, -13.827, 15.517], [5.834, -10.104, 15.517], [8.597, -6.382, 15.517], [4.913, -18.081, 15.517], [7.676, -14.359, 15.517], [10.439, -10.636, 15.517], [9.518, -18.613, 15.517], [-0.614, -5.318, 15.517], [-1.535, -13.295, 15.517], [0.0, 0.0, 14.572], [-0.921, -7.977, 14.572], [1.842, -4.254, 14.572], [0.921, -12.232, 14.572], [3.684, -8.509, 14.572], [6.448, -4.786, 14.572], [2.763, -16.486, 14.572], [5.527, -12.763, 14.572], [8.29, -9.041, 14.572], [7.369, -17.018, 14.572], [10.132, -13.295, 14.572], [9.211, -21.272, 14.572], [6.755, -22.336, 12.674], [7.676, -14.359, 12.674], [10.439, -10.636, 12.674], [9.518, -18.613, 12.674], [-0.614, -5.318, 12.674], [2.149, -1.595, 12.674], [-1.535, -13.295, 12.674], [1.228, -9.572, 12.674], [3.992, -5.85, 12.674], [3.07, -13.827, 12.674], [5.834, -10.104, 12.674], [4.913, -18.081, 12.674], [0.0, 0.0, 11.76], [-0.921, -7.977, 11.76], [1.842, -4.254, 11.76], [0.921, -12.232, 11.76], [3.684, -8.509, 11.76], [6.448, -4.786, 11.76], [2.763, -16.486, 11.76], [5.527, -12.763, 11.76], [8.29, -9.041, 11.76], [7.369, -17.018, 11.76], [10.132, -13.295, 11.76], [9.211, -21.272, 11.76], [10.746, -7.977, 10.786], [9.825, -15.954, 10.786], [-0.307, -2.659, 10.786], [-1.228, -10.636, 10.786], [1.535, -6.913, 10.786], [4.298, -3.191, 10.786], [0.614, -14.89, 10.786], [3.377, -11.168, 10.786], [6.141, -7.445, 10.786], [5.22, -15.422, 10.786], [7.983, -11.7, 10.786], [7.062, -19.677, 10.786], [6.448, -4.786, 8.907], [5.527, -12.763, 8.907], [8.29, -9.041, 8.907], [7.369, -17.018, 8.907], [10.132, -13.295, 8.907], [0.0, 0.0, 8.907], [9.211, -21.272, 8.907], [-0.921, -7.977, 8.907], [1.842, -4.254, 8.907], [0.921, -12.232, 8.907], [3.684, -8.509, 8.907], [2.763, -16.486, 8.907], [10.746, -7.977, 7.967], [9.825, -15.954, 7.967], [-0.307, -2.659, 7.967], [-1.228, -10.636, 7.967], [1.535, -6.913, 7.967], [4.298, -3.191, 7.967], [0.614, -14.89, 7.967], [3.377, -11.168, 7.967], [6.141, -7.445, 7.967], [5.22, -15.422, 7.967], [7.983, -11.7, 7.967], [7.062, -19.677, 7.967], [6.755, -22.336, 6.995], [7.676, -14.359, 6.995], [10.439, -10.636, 6.995], [9.518, -18.613, 6.995], [-0.614, -5.318, 6.995], [2.149, -1.595, 6.995], [-1.535, -13.295, 6.995], [1.228, -9.572, 6.995], [3.992, -5.85, 6.995], [3.07, -13.827, 6.995], [5.834, -10.104, 6.995], [4.913, -18.081, 6.995]]}}], "notes_on_the_results": {"known_limit": "For monolayer PtSe₂ on AuIn₂(111), the barriers depend on where in the sheet its HSE06 edges are lined up. If r²SCAN+rVV10's potential is read at the face that is away from the contact, in place of the innermost atoms, the electron barrier is about 0.14 eV lower, and the hole barrier as much higher, which is 8% of the sheet's gap. Which reading is the better is untested here, so that is an uncertainty, and not a correction. Both come from the same runs of our DFT code, and differ because the contact doesn't shift the potential evenly through the sheet.", "notes": ["some of the sheet's atoms lie about a bond's length from the contact's, so mixed states may lie in its gap"]}, "run_times": ["starting structure from the learned potential PET-MAD, 2 runs (165 to 201 atoms): 56 to 77 s each on 16 vCPUs (AMD EPYC).", "r²SCAN+rVV10 relaxation in our DFT code, 2 runs (165 to 201 atoms): 1,048 to 4,777 s each on 60 vCPUs (AMD EPYC, Intel Xeon).", "r²SCAN+rVV10 single point in our DFT code, 2 runs (165 to 201 atoms): 313 to 588 s each on 60 vCPUs (AMD EPYC).", "r²SCAN+rVV10 single points on the whole and its two parts in our DFT code (165 atoms): 379 s on 60 vCPUs (AMD EPYC).", "r²SCAN+rVV10 single points on the whole and its two parts in our DFT code (201 atoms): 1,647 s on 60 vCPUs (Intel Xeon)."]}